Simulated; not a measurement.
{"formula": "CrFePd4", "space_group": "P4/mmm", "property": "magnetocrystalline anisotropy and orbital moments", "method": {"name": "r²SCAN with spin–orbit coupling, in the projected form, by second variation, summed by tetrahedra, without the spins' canting", "program": "dft", "known_error": "On 20 ferromagnetic metals in our tests, given their measured structures and orders, it had the measured easy direction for 16 and the anisotropy constant within a factor of two for 10, but another order can reverse its sign. r²SCAN has no unique form for spins that can tilt. On 60 random magnets with small cells, in the DFT code but with smearing, older PAW data and coarser k-meshes, the spin–orbit part in its multicollinear form, which we trust less, differed from the projected form's by a median of 21%, and had the other sign for 6."}, "notes": ["In the calculated order, spins are opposed in all of the Cr–Cr pairs at 2.76 Å and in none of the Fe–Fe pairs at 2.76 Å. The real crystal's pattern can be another.", "The anisotropy is for 0 K, and includes the dipolar energy. We haven't tested the orbital moments against measurements.", "An element's sites are numbered as they come in the structure.", "The remaining notes are on the crystal's structure and ground state.", "r²SCAN puts the magnetic metals Cr, Fe and Co too low in energy beside many of their compounds, so one that has been made can seem unstable, most of all where that element is among its competing phases.", "r²SCAN can give a metal moments that are too large, or that the real one lacks, and can choose the wrong order."], "caution": "Some of these results are doubtful; see the notes after them.", "values": {"anisotropy_constant_MJ_per_m3": -0.26, "anisotropy_energy_meV_per_magnetic_atom": -0.07, "easy_plane_at_right_angles_to": "c", "direction_is_clear_of_the_k_point_error": true, "orbital_moments_μB": {"spins along c": {"Cr": -0.001, "Fe": 0.06, "Pd1": 0.026, "Pd2": 0.005}, "spins along a": {"Cr": 0.016, "Fe": 0.051, "Pd1": 0.03, "Pd2": 0.003}}}, "structure": {"cell": {"a": 2.756, "c": 11.332}, "sites": [["Cr", "1a", 0, 0, 0], ["Fe", "1d", 0.5, 0.5, 0.5], ["Pd", "2g", 0, 0, 0.3436], ["Pd", "2h", 0.5, 0.5, 0.1625]], "relaxed_in": "r²SCAN", "starting_structure": "a calculated one from the Alexandria database"}, "ground_state": {"method": "r²SCAN", "program": "dft", "energy_above_hull_meV_per_atom": 7, "magnetic_order": "antiferromagnetic"}, "notes_on_the_results": {"notes": ["Spin–orbit coupling is added to the collinear state by second variation. In r²SCAN the spin moments within atomic spheres are Cr ±3.14; Fe ±3.35; Pd1 ±0.31 and ±0.27; Pd2 ±0.04 μB. The magnetic atoms are taken to be those of Cr and Fe.", "The spins lie in the plane at right angles to c. Along c they cost 0.070 meV per magnetic atom more, so K = −0.262 MJ/m³, to within about 0.052 from the k-points and how they are summed.", "In meV per magnetic atom, the energy along a less that along c is made of +0.008 from spin–orbit coupling in second variation with smearing, −0.008 from removing the smearing and −0.070 from the dipolar fields between the atoms (without a sample's shape). Half the change in each element's spin–orbit energy is Cr +0.065, Fe +0.023, Pd −0.072. That splits what two elements cause together equally between them, and would add up to the first part if second order were exact. The shares leave out what removing the smearing adds, so they are at best a rough guide to which element causes the anisotropy.", "Orbital moments are means over a site's atoms, projected on orthogonalised (Löwdin) atomic orbitals, in second variation, and positive where parallel to the atom's spin.", "The elements' parts nearly cancel, so second variation may be far off a self-consistent result.", "The dipolar part is summed over the spin density of the run without spin–orbit coupling. It leaves out each atom's field on itself, taking an atom to be all the points that lie nearest to it. With touching spheres as the atoms, it would be −0.069 meV per magnetic atom, in place of −0.070.", "In its projected form, r²SCAN sees the spin density only along the direction that is being tested, so a tilt of the spins away from that direction has no exchange field. Symmetry lets the spins cant when they lie along some of these directions. The projected form leaves out the energy of that canting, which can exceed the whole anisotropy, and reverse its sign.", "By the DFT code's own check, second variation's spin–orbit part may be off even in sign, through terms of higher order in the coupling or too coarse a k-mesh.", "The finest k-mesh has 1,296 points. The directions' energies are summed on it by tetrahedra, which have no smearing but converge more slowly with the k-mesh. The density, the spin and orbital moments and the elements' shares have a Gaussian smearing of 0.1 eV. The PAW data and the cutoff, of 561 eV, are the defaults of the DFT code."]}, "run_times": {"this_property": ["r²SCAN single point (24 atoms, 162 k-points, spin-polarised): 43 s on 16 vCPUs (Intel Xeon).", "NumPy and SciPy, dipolar sum over the spin density: 10 s on 16 vCPUs (Intel Xeon).", "r²SCAN single point with force-theorem magnetic anisotropy, continued from the converged state, 2 runs (24 atoms, 162 k-points, spin-polarised): 2.3 min and 7.0 min (1,296-point k-mesh for the non-self-consistent bands) on 16 vCPUs (Intel Xeon).", "Together these used 2.7 vCPU-hours."]}}